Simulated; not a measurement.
{"formula": "Hf4AuGeC2", "space_group": "P-6m2", "property": "relaxed structure and formation energy", "method": {"name": "r²SCAN", "program": "dft", "known_error": "On alloys and other crystals with few anions or none in our tests, it missed measured formation enthalpies by 0.05 eV per atom and volumes by 1.5% on average. Its competing phases and elements may have used any of our builds. Put on one zero, their energies agreed within 0.13 meV per atom in nine of ten, but about one magnetic run in fifty ended in another state."}, "notes": ["A learned potential took the relaxation's first steps, and DFT finished it. No distortion of lower symmetry was looked for, except any that an order of spins or orbitals brings, so the crystal may be unstable against one.", "The values with spin–orbit coupling rest on a further run, with no atom moved. All the others leave it out.", "The hull is built from a list of measured and predicted phases of these elements, in the same method. Most of those were relaxed by a learned potential and then loosely by DFT, which in a few left the potential's cell as it was.", "In our tests the cohesive energies of 22 transition metals missed by 0.4 eV per atom on average, and a compound carries its elements' errors in proportion.", "The states at the Fermi level are averaged over about 0.1 eV.", "A label such as Hf1 counts that element's sites, in the structure's order.", "Our list of phases has no other structure of this formula, so none was compared."], "values": {"formation_energy_eV_per_atom": -0.843, "energy_above_hull_meV_per_atom": 57, "cohesive_energy_eV_per_atom": 6.84, "band_gap_eV": 0.0, "states_at_fermi_level_per_eV_per_atom": 0.41, "unenhanced_sommerfeld_coefficient_mJ_per_K2_per_mol_of_atoms": 0.96, "density_g_per_cm3": 12.98, "volume_Å3_per_atom": 16.11, "magnetic_order": "none", "formation_energy_with_spin_orbit_eV_per_atom": -0.852, "band_gap_with_spin_orbit_eV": 0.0, "states_at_fermi_level_with_spin_orbit_per_eV_per_atom": 0.4, "dimensions_of_bonding": 3, "is_polar": false, "nearest_neighbours_Å": {"Hf–C": 2.27, "Hf–Ge": 2.85, "Hf–Au": 2.93}, "neighbours": {"Hf1": "3 C at 2.27 Å, 3 Ge at 2.85 Å and 9 Hf (3 at 3.16 and 6 at 3.29 Å)", "Hf2": "3 C at 2.29 Å, 3 Au at 2.93 Å and 9 Hf (3 at 3.16 and 6 at 3.29 Å)", "Au": "6 Hf at 2.93 Å and 6 Au at 3.29 Å [anticuboctahedron]", "Ge": "6 Hf at 2.85 Å [distorted trigonal prism]", "C": "6 Hf (3 at 2.27 and 3 at 2.29 Å) [CHf₆ octahedron]"}, "shortest_distances_of_other_pairs_Å": {"Ge–Ge": 3.29}, "lowest_mixture_of_other_formulas": [{"formula": "Hf6GeC4", "space_group": "Cmcm", "share_of_atoms": 0.344, "formation_energy_eV_per_atom": -1.002, "structure_is_by_analogy": true}, {"formula": "Hf5Ge3C", "space_group": "P6_3/mcm", "share_of_atoms": 0.281, "formation_energy_eV_per_atom": -0.856, "structure_is_by_analogy": true}, {"formula": "HfAu2", "space_group": "I4/mmm", "share_of_atoms": 0.188, "formation_energy_eV_per_atom": -0.596, "structure_is_from": "the Materials Project"}, {"formula": "HfC", "space_group": "Fm-3m", "share_of_atoms": 0.188, "formation_energy_eV_per_atom": -1.086, "structure_is_from": "the Materials Project"}], "energy_above_that_mixture_meV_per_atom": 57}, "structure": {"cell": {"a": 3.291, "c": 13.739}, "sites": [["Hf", "2g", 0, 0, 0.3456], ["Hf", "2h", "1/3", "2/3", 0.1619], ["Au", "1a", 0, 0, 0], ["Ge", "1d", "1/3", "2/3", 0.5], ["C", "2i", "2/3", "1/3", 0.2554]], "relaxed_in": "r²SCAN", "before_relaxation": {"source": "a calculated one from the Open Quantum Materials Database", "space_group": "P-6m2", "cell": {"a": 3.294, "c": 13.852}, "sites": [["Hf", "2g", 0, 0, 0.3447], ["Hf", "2h", "1/3", "2/3", 0.1624], ["Au", "1a", 0, 0, 0], ["Ge", "1d", "1/3", "2/3", 0.5], ["C", "2i", "2/3", "1/3", 0.2546]]}}, "notes_on_the_results": {"notes": ["Through its 3 C, each Hf shares edges with 3 Hf, and corners with 9 Hf (Hf–C–Hf 92 to 179°). That count leaves out Au and Ge.", "The formation energy is relative to hcp Hf, fcc Au, diamond Ge and graphite.", "No lower state came from starting with parallel or opposed spins."]}, "run_times": {"relaxation_and_ground_state": ["The learned potential PET-MAD, first guess at the structure, which DFT may not use (8 atoms): 12 s on 4 vCPUs (Intel Xeon).", "r²SCAN single point, 9 runs (8 atoms): from 12 s (363 k-points, light settings) to 30 s (900 k-points) on 4 vCPUs (AMD EPYC), summing to 2.9 min.", "r²SCAN single point, 3 runs (16 atoms, spin-polarised, light settings): from 21 s (242 k-points) to 41 s (288 k-points) on 16 vCPUs (AMD EPYC), summing to 93 s.", "r²SCAN relaxation (8 atoms, 363 k-points, 5 steps): 19 s on 4 vCPUs (AMD EPYC).", "r²SCAN relaxation (8 atoms, 900 k-points, 5 steps): 14 s on 16 vCPUs (AMD EPYC).", "r²SCAN single point with band energies (8 atoms, 432 k-points, bands at 150 k-points): 36 s on 4 vCPUs (AMD EPYC).", "r²SCAN single point with density of states (8 atoms, 243 k-points, 1,944-point k-mesh for the density of states): 28 s on 4 vCPUs (AMD EPYC).", "r²SCAN+SOC single point with density of states (8 atoms, 243 k-points, 1,944-point k-mesh for the density of states): 33 s on 16 vCPUs (AMD EPYC).", "Together these used 55 vCPU-minutes."]}}